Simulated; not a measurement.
{"material": "amorphous SiO₂/largely crystalline HfO₂ with an oxide layer of 50% Ca and 50% Zr", "family": "dipole layers between amorphous silica and largely crystalline hafnia", "design": {"dopant": "Zr", "codopant": "Ca", "share": 50}, "added_cations_1e14_per_cm2": {"Ca": 3.63, "Zr": 3.63}, "method": "Learned potentials made this structure. NEP89 quenched the two films, and PET-MAD relaxed them, and then, with every mass set to 25 u, melted the middle of the stack at 5000 K, held it at 3200 K for 4.5 ps, cooled it to 1400 K in 9 ps and then to 100 K, and relaxed it. r²SCAN at 500 eV (PAW, Γ point, dipole correction) then relaxed it for up to 12 steps, towards 0.12 eV/Å. Atoms tagged 0 stayed where the potentials put them, and those tagged 2 moved as one body. The undoped stacks' and crystalline oxides' values were calculated beforehand in the DFT code, with the same PAW files. A threshold shift is the vacuum step of a blank, which is the same stack with a layer of HfO₂, less this stack's.", "check_against_measurements": "This method missed its check: for six elements, differences between mean shifts were 0.32 V off, where 0.25 was allowed and predicting no change gives 0.44. That supports a large change's direction, and not its size. The other quantities are unchecked. No measured shift was compared for Ca. No measured shift was compared for Zr.", "limits": "There is no silicon channel, gate metal or fixed charge, and the layer was put at the interface by hand. The potentials have no explicit long-range electrostatics. PET-MAD's energies favour large dipoles more than r²SCAN's do, so it probably exaggerates differences between layers. The slab's free faces can set its gap. The melt's height is fixed by an assumed volume for each oxide, which the added thickness mostly repeats.", "note": "This is one small glass. Its step scatters from glass to glass by 0.6 to 1.2 V, depending on the layer, so only the mean of many is a prediction. A state's shares are as the DFT code divides it among the atoms, and another division would give other shares.", "zero_of_the_shifts": "The blank only adds HfO₂ to HfO₂, which should shift nothing, yet its vacuum step lies 0.26 ± 0.05 V from that of the stack with no layer, for an unknown cause. So the zero of these shifts is unsure by about that much, and those from the blank were mostly more negative than the measured ones.", "threshold_shift_of_all_cells_V": {"mean": -0.482, "standard_error": 0.075, "cells": 127, "mean_from_the_stack_with_no_layer": -0.213}, "r2SCAN": {"vacuum_step_hafnia_less_silica_eV": -0.031, "slab_gap_eV": 2.813, "highest_filled_state_shares": {"Si": 0.01, "O": 0.96, "Hf": 0.01, "Ca": 0.01, "Zr": 0.01}, "lowest_empty_state_shares": {"Si": 0.51, "O": 0.49, "Hf": 0.0, "Ca": 0.0, "Zr": 0.0}, "threshold_shift_V": -0.82, "largest_force_left_eV_per_angstrom": 0.082, "dopants": {"Ca": {"effective_coordination_number": 4.37, "oxygen_bond_angstrom": 2.345, "share_of_its_oxygens_on_Si": 0.47, "share_of_its_oxygens_on_Hf": 0.47}, "Zr": {"effective_coordination_number": 4.47, "oxygen_bond_angstrom": 2.048, "share_of_its_oxygens_on_Si": 0.2, "share_of_its_oxygens_on_Hf": 0.75}}, "Si_O_Si_bridges": 42, "oxygens_on_one_Si": 11, "O_O_bonds": 0}, "structure_from_the_learned_potentials": {"cell_angstrom": [10.5, 10.5, 29.0], "elements": "Si O Si O O O O O O Si O O O O Si Si O Si O Si O O O O Si O Si Si O O Si O O Si Si Si O O O Si O Si O O O Si Si Si Si O O O O O O O O O O O Si Si O O Si O O Si O O O O O O O Hf Hf O O Hf O O O Hf O O Hf O Hf O O Hf O Hf O O Hf Hf O O Hf O O Hf O O O O Hf Hf Hf O O O O O Hf O Hf O O O O O O O O Hf Hf O O O Hf Hf Hf O O O O O O Hf Hf O Ca Ca Zr O O O Ca O O O O O Zr Zr O O O Zr O Ca", "tags": "00010100001101010001111001111001111101100101001000011001000111011110001111212111112121212121211111221211212122221112212222211211122122121222122211111111111111111111", "positions_angstrom": [[9.522, 5.212, 6.456], [1.116, 10.161, 7.667], [8.882, 2.516, 6.449], [2.893, 9.362, 14.637], [2.77, 6.05, 5.624], [7.912, 2.878, 12.532], [8.828, 3.955, 5.672], [6.67, 3.954, 9.022], [2.35, 8.626, 5.742], [1.227, 9.735, 6.077], [1.131, 8.85, 10.014], [9.47, 5.083, 12.762], [7.623, 1.512, 6.182], [4.331, 8.118, 10.218], [9.323, 7.994, 6.396], [3.4, 4.484, 9.231], [2.025, 3.406, 5.361], [4.542, 7.228, 8.907], [2.175, 1.933, 7.412], [1.98, 9.975, 10.805], [5.486, 2.303, 13.41], [0.44, 1.599, 9.368], [0.934, 0.431, 11.637], [5.944, 7.46, 8.088], [6.15, 8.318, 6.708], [3.178, 9.706, 11.822], [6.388, 9.864, 16.226], [10.384, 7.834, 9.506], [2.716, 0.411, 9.662], [8.635, 5.38, 7.824], [1.447, 2.0, 5.955], [7.214, 0.295, 12.84], [8.927, 0.878, 10.65], [6.862, 9.248, 13.316], [9.064, 3.809, 11.877], [10.465, 1.493, 10.914], [1.71, 0.561, 5.234], [4.284, 3.112, 9.588], [5.714, 8.824, 12.241], [3.375, 7.465, 6.192], [9.518, 6.581, 5.614], [6.674, 1.808, 12.468], [7.717, 8.217, 6.288], [4.477, 5.7, 9.396], [3.365, 7.484, 7.817], [2.111, 4.739, 6.338], [2.583, 7.818, 14.149], [8.258, 4.146, 8.799], [6.875, 0.624, 7.348], [3.033, 4.495, 7.633], [9.944, 7.774, 7.902], [6.164, 1.919, 10.883], [10.394, 2.826, 11.769], [5.924, 9.937, 6.801], [8.842, 2.826, 8.047], [9.054, 8.771, 10.066], [4.935, 7.755, 5.737], [0.576, 4.932, 6.836], [10.242, 9.147, 5.708], [0.075, 6.494, 10.238], [8.681, 10.21, 9.63], [5.818, 2.65, 9.474], [5.98, 1.523, 8.341], [8.029, 8.15, 13.34], [4.233, 8.461, 11.802], [8.796, 4.195, 10.318], [1.246, 4.733, 16.254], [1.67, 0.915, 8.564], [10.326, 1.927, 6.078], [8.086, 10.448, 8.194], [2.373, 4.446, 10.432], [3.497, 7.406, 12.778], [6.63, 1.017, 18.432], [4.916, 8.917, 19.862], [1.396, 4.711, 23.762], [1.376, 10.372, 18.439], [8.401, 6.156, 22.231], [10.107, 1.37, 18.077], [3.048, 3.868, 18.066], [10.106, 7.845, 19.609], [1.036, 7.486, 13.77], [10.181, 9.249, 18.037], [6.644, 2.32, 21.756], [10.108, 2.64, 19.698], [1.389, 2.267, 23.699], [6.176, 9.176, 14.786], [3.144, 3.563, 23.338], [1.428, 6.399, 20.114], [6.646, 3.57, 23.342], [1.393, 3.691, 19.96], [4.899, 9.961, 23.758], [3.156, 2.552, 19.621], [10.142, 7.563, 21.74], [3.15, 7.757, 19.607], [8.239, 8.96, 19.582], [1.379, 8.889, 19.888], [8.498, 0.026, 18.278], [4.803, 10.431, 18.516], [6.649, 10.29, 21.945], [8.401, 9.968, 23.756], [6.766, 2.628, 19.594], [3.149, 5.034, 21.946], [6.636, 6.334, 18.066], [6.576, 7.705, 19.554], [10.145, 10.289, 21.934], [4.995, 3.653, 19.639], [3.143, 2.313, 21.75], [10.205, 3.902, 18.008], [4.899, 0.904, 22.236], [10.148, 8.817, 23.324], [1.396, 0.901, 22.223], [10.137, 2.317, 21.744], [6.932, 3.807, 17.786], [2.476, 2.459, 15.245], [8.435, 3.808, 19.806], [8.397, 2.275, 23.708], [4.899, 6.152, 22.235], [8.408, 6.444, 19.962], [3.15, 8.815, 23.328], [6.659, 7.568, 21.749], [3.152, 7.561, 21.746], [3.15, 10.286, 21.938], [4.893, 4.713, 23.766], [6.214, 9.008, 17.633], [7.859, 0.008, 16.34], [1.398, 7.52, 23.694], [4.738, 1.169, 20.136], [1.462, 5.102, 18.487], [8.431, 5.248, 18.136], [8.408, 7.524, 23.706], [6.648, 5.041, 21.952], [1.207, 0.462, 16.409], [8.396, 0.908, 22.23], [1.398, 6.147, 22.227], [3.021, 4.653, 15.273], [4.891, 2.27, 23.712], [8.508, 1.22, 20.086], [4.904, 7.521, 23.704], [8.398, 4.718, 23.763], [10.147, 5.034, 21.942], [4.909, 6.398, 20.056], [6.654, 8.818, 23.334], [10.144, 3.564, 23.334], [1.399, 9.961, 23.749], [6.766, 3.448, 15.34], [0.433, 6.908, 15.957], [0.378, 2.647, 16.342], [2.783, 4.572, 13.36], [5.05, 0.348, 16.367], [9.359, 2.8, 15.382], [1.271, 5.797, 12.016], [3.153, 1.209, 18.031], [10.312, 6.485, 18.128], [8.765, 5.924, 16.005], [6.753, 5.225, 13.966], [2.912, 6.725, 15.308], [4.912, 5.053, 18.125], [8.267, 6.221, 14.067], [4.821, 4.525, 16.156], [3.08, 9.231, 18.051], [3.144, 6.362, 18.136], [3.019, 0.592, 15.728], [1.403, 1.159, 20.045], [3.678, 3.145, 12.078]]}, "structure_after_r2SCAN": {"cell_angstrom": [10.5, 10.5, 29.0], "elements": "Si O Si O O O O O O Si O O O O Si Si O Si O Si O O O O Si O Si Si O O Si O O Si Si Si O O O Si O Si O O O Si Si Si Si O O O O O O O O O O O Si Si O O Si O O Si O O O O O O O Hf Hf O O Hf O O O Hf O O Hf O Hf O O Hf O Hf O O Hf Hf O O Hf O O Hf O O O O Hf Hf Hf O O O O O Hf O Hf O O O O O O O O Hf Hf O O O Hf Hf Hf O O O O O O Hf Hf O Ca Ca Zr O O O Ca O O O O O Zr Zr O O O Zr O Ca", "tags": "00010100001101010001111001111001111101100101001000011001000111011110001111212111112121212121211111221211212122221112212222211211122122121222122211111111111111111111", "positions_angstrom": [[9.522, 5.212, 6.456], [1.116, 10.161, 7.667], [8.882, 2.516, 6.449], [2.85, 9.509, 14.487], [2.77, 6.05, 5.624], [7.895, 2.952, 12.488], [8.828, 3.955, 5.672], [6.67, 3.954, 9.022], [2.35, 8.626, 5.742], [1.227, 9.735, 6.077], [1.158, 8.806, 10.005], [9.498, 5.135, 12.696], [7.623, 1.512, 6.182], [4.322, 8.159, 10.171], [9.323, 7.994, 6.396], [3.391, 4.482, 9.231], [2.025, 3.406, 5.361], [4.542, 7.228, 8.907], [2.175, 1.933, 7.412], [1.975, 9.962, 10.79], [5.45, 2.385, 13.338], [0.467, 1.634, 9.372], [0.914, 0.406, 11.607], [5.944, 7.46, 8.088], [6.15, 8.318, 6.708], [3.2, 9.755, 11.781], [6.296, 9.971, 15.988], [10.382, 7.83, 9.5], [2.713, 0.394, 9.644], [8.635, 5.38, 7.824], [1.447, 2.0, 5.955], [7.246, 0.41, 12.845], [8.935, 0.899, 10.625], [6.884, 9.346, 13.189], [9.086, 3.834, 11.859], [10.467, 1.501, 10.91], [1.71, 0.561, 5.234], [4.283, 3.118, 9.584], [5.798, 9.008, 12.02], [3.375, 7.465, 6.192], [9.518, 6.581, 5.614], [6.666, 1.884, 12.438], [7.717, 8.217, 6.288], [4.461, 5.707, 9.407], [3.365, 7.484, 7.817], [2.111, 4.739, 6.338], [2.586, 7.963, 14.009], [8.258, 4.146, 8.799], [6.875, 0.624, 7.348], [3.033, 4.495, 7.633], [9.944, 7.774, 7.902], [6.196, 1.911, 10.848], [10.397, 2.821, 11.786], [5.924, 9.937, 6.801], [8.842, 2.826, 8.047], [9.08, 8.785, 10.058], [4.935, 7.755, 5.737], [0.576, 4.932, 6.836], [10.242, 9.147, 5.708], [0.025, 6.46, 10.174], [8.659, 10.212, 9.64], [5.815, 2.654, 9.47], [5.98, 1.523, 8.341], [8.063, 8.27, 13.163], [4.3, 8.555, 11.742], [8.828, 4.188, 10.295], [1.077, 4.901, 15.969], [1.67, 0.915, 8.564], [10.326, 1.927, 6.078], [8.086, 10.448, 8.194], [2.331, 4.43, 10.395], [3.664, 7.515, 12.782], [6.536, 1.24, 18.117], [4.804, 9.167, 19.607], [1.291, 4.963, 23.461], [1.268, 10.592, 18.159], [8.296, 6.408, 21.931], [9.996, 1.588, 17.786], [2.918, 4.08, 17.708], [10.011, 8.062, 19.316], [1.078, 7.662, 13.475], [10.087, 9.469, 17.757], [6.539, 2.572, 21.455], [9.992, 2.868, 19.41], [1.285, 2.52, 23.399], [6.11, 9.163, 14.606], [3.04, 3.815, 23.038], [1.296, 6.648, 19.808], [6.541, 3.822, 23.042], [1.291, 3.932, 19.656], [4.794, 10.214, 23.458], [3.046, 2.793, 19.305], [10.038, 7.815, 21.44], [3.044, 8.0, 19.321], [8.142, 9.19, 19.302], [1.275, 9.132, 19.604], [8.404, 0.235, 18.002], [4.713, 10.657, 18.248], [6.544, 10.542, 21.645], [8.297, 10.22, 23.456], [6.641, 2.841, 19.308], [3.044, 5.286, 21.646], [6.543, 6.556, 17.805], [6.471, 7.948, 19.277], [10.041, 10.541, 21.634], [4.864, 3.895, 19.349], [3.039, 2.565, 21.45], [10.07, 4.113, 17.734], [4.794, 1.157, 21.936], [10.044, 9.069, 23.024], [1.292, 1.154, 21.923], [10.033, 2.569, 21.444], [6.817, 4.021, 17.54], [2.444, 2.635, 14.944], [8.314, 4.033, 19.549], [8.292, 2.527, 23.407], [4.794, 6.404, 21.934], [8.317, 6.681, 19.68], [3.046, 9.067, 23.028], [6.554, 7.82, 21.449], [3.048, 7.814, 21.445], [3.046, 10.538, 21.637], [4.788, 4.966, 23.466], [6.103, 9.176, 17.416], [7.773, 0.1, 16.069], [1.294, 7.772, 23.394], [4.654, 1.432, 19.827], [1.34, 5.331, 18.196], [8.318, 5.454, 17.904], [8.304, 7.776, 23.406], [6.543, 5.293, 21.652], [1.104, 0.692, 16.129], [8.292, 1.161, 21.929], [1.293, 6.4, 21.927], [2.931, 4.801, 15.142], [4.787, 2.522, 23.412], [8.395, 1.453, 19.784], [4.799, 7.773, 23.404], [8.293, 4.97, 23.463], [10.043, 5.287, 21.642], [4.81, 6.646, 19.758], [6.549, 9.07, 23.034], [10.04, 3.816, 23.034], [1.295, 10.214, 23.449], [6.657, 3.625, 15.174], [0.307, 7.079, 15.641], [0.235, 2.834, 16.067], [2.778, 4.768, 13.228], [4.986, 0.483, 16.079], [9.198, 2.96, 15.13], [1.25, 5.867, 11.926], [3.08, 1.43, 17.717], [10.199, 6.705, 17.82], [8.616, 6.044, 15.762], [6.666, 5.314, 13.646], [2.765, 6.88, 15.201], [4.824, 5.31, 17.879], [8.171, 6.311, 13.838], [4.772, 4.771, 15.921], [2.983, 9.463, 17.77], [3.039, 6.574, 17.885], [2.945, 0.774, 15.501], [1.306, 1.405, 19.733], [3.591, 3.187, 12.11]]}, "run_times": ["melt and quench of 2 cells with the learned potential PET-MAD, 64 runs (164 atoms): 1,963 to 5,732 s each on 4 vCPUs (AMD EPYC, Intel Xeon).", "r²SCAN relaxation, 127 runs (164 atoms): 104 to 916 s each on 16 vCPUs (AMD EPYC, Intel Xeon).", "HSE06 single point, 4 runs (164 atoms): 477 to 692 s each on 16 vCPUs (AMD EPYC, Intel Xeon)."]}